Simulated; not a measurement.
{"series": "A film of tetragonal (P4mm) PbTiO₃ (001), 17 cation planes thick, ending in TiO₂, at the polar bulk's lattice, between SrO-ended SrRuO₃(001) electrodes", "what_changes": "the interlayer, one plane thick, at the top face", "about": "These values are gathered from the members' own records, and the series may have further members that aren't given here. A pair of members is compared in the methods that have both. The methods disagree on it if two put it in opposite orders, each by more than any stated margin, and it's otherwise too close to tell if one is within that margin. Signs are counted likewise. A percentage is null where the mean size is within the margin. Agreement between methods doesn't show that they're right.", "quantities": [{"quantity": "the electron barrier at the top electrode, with the polarisation pointing towards it, with HSE06's band edges, in eV", "methods_and_checks": ["Each is a shorted, periodic stack at 0 K, relaxed in r²SCAN+rVV10 in VASP from one domain, with interfaces that the learned potential PET-MAD proposed. The other methods are single points on that structure. The electrodes are strained onto the film, by amounts and in cells that can differ between members. An alloy is one ordered arrangement. A stack with an electrode of pure Fe, Co or Ni has collinear spin, and any other has no spin, even if it's magnetic. A barrier is the distance from the Fermi level to the film's band edge, extrapolated to its outermost cations along the straight line of the electrostatic potential at its middle's atoms, whose slope is the field. In a polar (001) fluorite that line is fitted with a tail from each face, which falls to 31% a plane, so its field is the one that the middle would have without the faces' distortions. The values with HSE06's edges are r²SCAN+rVV10's, moved by HSE06's shift of the edge in the film's bulk, so for one bulk their changes are r²SCAN+rVV10's own. These ideal interfaces miss our marks against measured ones, which are rough, oxidised and full of defects. Our 52 barriers with HSE06's edges are a mean of 0.6 eV (28%) off, counting three that we couldn't calculate as wholly wrong, and their changes between electrodes 0.47 eV (94%), with 71% of signs right. In GaN the Fermi level always came out too near the valence band, by up to 1.2 eV. In our own tests, HSE06 in the whole stack differed from its edges alone by a mean of 0.15 eV, and by up to 0.7 (25%). An electrode twice as thick moved two stacks' barriers by up to 0.07 eV (3%), and Quantum ESPRESSO matched VASP's PBEsol barriers to a mean of 0.01 eV (under 1%). Faces of nearly the same energy can have very different barriers, and the search can miss a lower one. Between HfO₂, Hf₀.₅Zr₀.₅O₂ and ZrO₂ on one electrode, beyond the usual shift between those films, 30% of the barriers differed by over 0.25 eV (14% of their mean), and the worst by 2.5 eV, which can reverse the change on switching. So such a difference may come from the face that was found, and not from the film or electrode."], "members": [{"member": "Al in place of all the outermost cations", "note": "Polarised downwards: Its polarisation reversed. The film is reconstructed at both faces, which can move a barrier by several tenths of an eV. It has doubts on spin and carriers that may spill into the film in r²SCAN+rVV10. ", "HSE06's edges on r²SCAN+rVV10's line-up": 1.64}, {"member": "Hf in place of all the outermost cations", "note": "It has doubts on the k-mesh, spin and carriers that may spill into the film in r²SCAN+rVV10. ", "HSE06's edges on r²SCAN+rVV10's line-up": 0.71}, {"member": "Sn in place of all the outermost cations", "note": "It has doubts on the k-mesh, spin and carriers that may spill into the film in r²SCAN+rVV10. ", "HSE06's edges on r²SCAN+rVV10's line-up": 0.57}, {"member": "Zr in place of all the outermost cations", "note": "It has doubts on the k-mesh, spin and carriers that may spill into the film in r²SCAN+rVV10. ", "HSE06's edges on r²SCAN+rVV10's line-up": 0.79}, {"member": "no change", "note": "It has doubts on the k-mesh, spin and carriers that may spill into the film in r²SCAN+rVV10.", "HSE06's edges on r²SCAN+rVV10's line-up": 0.52}]}, {"quantity": "the electron barrier at the top electrode, with the polarisation pointing towards it, in eV", "methods_and_checks": ["Each is a shorted, periodic stack at 0 K, relaxed in r²SCAN+rVV10 in VASP from one domain, with interfaces that the learned potential PET-MAD proposed. The other methods are single points on that structure. The electrodes are strained onto the film, by amounts and in cells that can differ between members. An alloy is one ordered arrangement. A stack with an electrode of pure Fe, Co or Ni has collinear spin, and any other has no spin, even if it's magnetic. A barrier is the distance from the Fermi level to the film's band edge, extrapolated to its outermost cations along the straight line of the electrostatic potential at its middle's atoms, whose slope is the field. In a polar (001) fluorite that line is fitted with a tail from each face, which falls to 31% a plane, so its field is the one that the middle would have without the faces' distortions. These ideal interfaces miss our marks against measured ones, which are rough, oxidised and full of defects. Our 52 barriers with HSE06's edges are a mean of 0.6 eV (28%) off, counting three that we couldn't calculate as wholly wrong, and their changes between electrodes 0.47 eV (94%), with 71% of signs right. In GaN the Fermi level always came out too near the valence band, by up to 1.2 eV. In our own tests, HSE06 in the whole stack differed from its edges alone by a mean of 0.15 eV, and by up to 0.7 (25%). An electrode twice as thick moved two stacks' barriers by up to 0.07 eV (3%), and Quantum ESPRESSO matched VASP's PBEsol barriers to a mean of 0.01 eV (under 1%). Faces of nearly the same energy can have very different barriers, and the search can miss a lower one. Between HfO₂, Hf₀.₅Zr₀.₅O₂ and ZrO₂ on one electrode, beyond the usual shift between those films, 30% of the barriers differed by over 0.25 eV (14% of their mean), and the worst by 2.5 eV, which can reverse the change on switching. So such a difference may come from the face that was found, and not from the film or electrode."], "members": [{"member": "Al in place of all the outermost cations", "note": "Polarised downwards: Its polarisation reversed. The film is reconstructed at both faces, which can move a barrier by several tenths of an eV. It has doubts on spin and carriers that may spill into the film in r²SCAN+rVV10. ", "r²SCAN+rVV10": 1.11, "PBEsol": 0.75, "RPBE": 0.8, "TASK": 1.31}, {"member": "Hf in place of all the outermost cations", "note": "It has doubts on the k-mesh, spin and carriers that may spill into the film in r²SCAN+rVV10. ", "PBEsol": -0.08, "RPBE": -0.01, "TASK": 0.3}, {"member": "Sn in place of all the outermost cations", "note": "It has doubts on the k-mesh, spin and carriers that may spill into the film in r²SCAN+rVV10. "}, {"member": "Zr in place of all the outermost cations", "note": "It has doubts on the k-mesh, spin and carriers that may spill into the film in r²SCAN+rVV10. ", "PBEsol": 0.0, "LDA": -0.07, "RPBE": 0.07, "TASK": 0.39}, {"member": "no change", "note": "It has doubts on the k-mesh, spin and carriers that may spill into the film in r²SCAN+rVV10.", "r²SCAN+rVV10": 0.0, "PBEsol": -0.15, "RPBE": -0.12, "TASK": 0.09}]}, {"quantity": "the upward polarisation in the film's middle, as a share of the bulk's at the same strain, after relaxing from the upward state", "methods_and_checks": ["Each is a shorted, periodic stack at 0 K, relaxed in r²SCAN+rVV10 in VASP from one domain, with interfaces that the learned potential PET-MAD proposed. The other methods are single points on that structure. The electrodes are strained onto the film, by amounts and in cells that can differ between members. An alloy is one ordered arrangement. A stack with an electrode of pure Fe, Co or Ni has collinear spin, and any other has no spin, even if it's magnetic. The barriers' changes on switching also miss our mark. Eight are a mean of 0.7 eV (130%) from measured ones, which is worse than guessing no change. SrRuO₃'s screening length on BaTiO₃ is 2.1 and 3.4 times two measured ones. An electrode twice as thick moved two stacks' changes by 0.05 eV (14 and 10%). Faces of nearly the same energy can have very different barriers, and the search can miss a lower one. Between HfO₂, Hf₀.₅Zr₀.₅O₂ and ZrO₂ on one electrode, beyond the usual shift between those films, 30% of the barriers differed by over 0.25 eV (14% of their mean), and the worst by 2.5 eV, which can reverse the change on switching. So such a difference may come from the face that was found, and not from the film or electrode."], "members": [{"member": "Al in place of all the outermost cations", "note": "Polarised downwards: Its polarisation reversed. The film is reconstructed at both faces, which can move a barrier by several tenths of an eV. It has doubts on spin and carriers that may spill into the film in r²SCAN+rVV10. ", "r²SCAN+rVV10": 0.85}, {"member": "Hf in place of all the outermost cations", "note": "It has doubts on the k-mesh, spin and carriers that may spill into the film in r²SCAN+rVV10. ", "r²SCAN+rVV10": 0.65}, {"member": "Nb in place of all the outermost cations", "note": "Polarised upwards: Its polarisation reversed. The film is reconstructed at both faces, which can move a barrier by several tenths of an eV. It has doubts on the k-mesh, spin, carriers that may spill into the film in r²SCAN+rVV10 and a barrier that electrons in the film probably pin. ", "r²SCAN+rVV10": -0.9}, {"member": "Sn in place of all the outermost cations", "note": "It has doubts on the k-mesh, spin and carriers that may spill into the film in r²SCAN+rVV10. ", "r²SCAN+rVV10": 0.4}, {"member": "Zr in place of all the outermost cations", "note": "It has doubts on the k-mesh, spin and carriers that may spill into the film in r²SCAN+rVV10. "}, {"member": "no change", "note": "It has doubts on the k-mesh, spin and carriers that may spill into the film in r²SCAN+rVV10.", "r²SCAN+rVV10": 0.5}]}, {"quantity": "the downward polarisation in the film's middle, as a share of the bulk's at the same strain, after relaxing from the downward state", "methods_and_checks": ["Each is a shorted, periodic stack at 0 K, relaxed in r²SCAN+rVV10 in VASP from one domain, with interfaces that the learned potential PET-MAD proposed. The other methods are single points on that structure. The electrodes are strained onto the film, by amounts and in cells that can differ between members. An alloy is one ordered arrangement. A stack with an electrode of pure Fe, Co or Ni has collinear spin, and any other has no spin, even if it's magnetic. The barriers' changes on switching also miss our mark. Eight are a mean of 0.7 eV (130%) from measured ones, which is worse than guessing no change. SrRuO₃'s screening length on BaTiO₃ is 2.1 and 3.4 times two measured ones. An electrode twice as thick moved two stacks' changes by 0.05 eV (14 and 10%). Faces of nearly the same energy can have very different barriers, and the search can miss a lower one. Between HfO₂, Hf₀.₅Zr₀.₅O₂ and ZrO₂ on one electrode, beyond the usual shift between those films, 30% of the barriers differed by over 0.25 eV (14% of their mean), and the worst by 2.5 eV, which can reverse the change on switching. So such a difference may come from the face that was found, and not from the film or electrode."], "members": [{"member": "Al in place of all the outermost cations", "note": "Polarised downwards: Its polarisation reversed. The film is reconstructed at both faces, which can move a barrier by several tenths of an eV. It has doubts on spin and carriers that may spill into the film in r²SCAN+rVV10. ", "r²SCAN+rVV10": -0.85}, {"member": "Hf in place of all the outermost cations", "note": "It has doubts on the k-mesh, spin and carriers that may spill into the film in r²SCAN+rVV10. "}, {"member": "Nb in place of all the outermost cations", "note": "Polarised upwards: Its polarisation reversed. The film is reconstructed at both faces, which can move a barrier by several tenths of an eV. It has doubts on the k-mesh, spin, carriers that may spill into the film in r²SCAN+rVV10 and a barrier that electrons in the film probably pin. ", "r²SCAN+rVV10": 0.9}, {"member": "Sn in place of all the outermost cations", "note": "It has doubts on the k-mesh, spin and carriers that may spill into the film in r²SCAN+rVV10. ", "r²SCAN+rVV10": 0.62}, {"member": "Zr in place of all the outermost cations", "note": "It has doubts on the k-mesh, spin and carriers that may spill into the film in r²SCAN+rVV10. "}]}, {"quantity": "the electron barrier at the top electrode, with the polarisation pointing away from it, with HSE06's band edges, in eV", "methods_and_checks": ["Each is a shorted, periodic stack at 0 K, relaxed in r²SCAN+rVV10 in VASP from one domain, with interfaces that the learned potential PET-MAD proposed. The other methods are single points on that structure. The electrodes are strained onto the film, by amounts and in cells that can differ between members. An alloy is one ordered arrangement. A stack with an electrode of pure Fe, Co or Ni has collinear spin, and any other has no spin, even if it's magnetic. A barrier is the distance from the Fermi level to the film's band edge, extrapolated to its outermost cations along the straight line of the electrostatic potential at its middle's atoms, whose slope is the field. In a polar (001) fluorite that line is fitted with a tail from each face, which falls to 31% a plane, so its field is the one that the middle would have without the faces' distortions. The values with HSE06's edges are r²SCAN+rVV10's, moved by HSE06's shift of the edge in the film's bulk, so for one bulk their changes are r²SCAN+rVV10's own. These ideal interfaces miss our marks against measured ones, which are rough, oxidised and full of defects. Our 52 barriers with HSE06's edges are a mean of 0.6 eV (28%) off, counting three that we couldn't calculate as wholly wrong, and their changes between electrodes 0.47 eV (94%), with 71% of signs right. In GaN the Fermi level always came out too near the valence band, by up to 1.2 eV. In our own tests, HSE06 in the whole stack differed from its edges alone by a mean of 0.15 eV, and by up to 0.7 (25%). An electrode twice as thick moved two stacks' barriers by up to 0.07 eV (3%), and Quantum ESPRESSO matched VASP's PBEsol barriers to a mean of 0.01 eV (under 1%). Faces of nearly the same energy can have very different barriers, and the search can miss a lower one. Between HfO₂, Hf₀.₅Zr₀.₅O₂ and ZrO₂ on one electrode, beyond the usual shift between those films, 30% of the barriers differed by over 0.25 eV (14% of their mean), and the worst by 2.5 eV, which can reverse the change on switching. So such a difference may come from the face that was found, and not from the film or electrode."]}, {"quantity": "the electron barrier at the top electrode, with the polarisation pointing away from it, in eV", "methods_and_checks": ["Each is a shorted, periodic stack at 0 K, relaxed in r²SCAN+rVV10 in VASP from one domain, with interfaces that the learned potential PET-MAD proposed. The other methods are single points on that structure. The electrodes are strained onto the film, by amounts and in cells that can differ between members. An alloy is one ordered arrangement. A stack with an electrode of pure Fe, Co or Ni has collinear spin, and any other has no spin, even if it's magnetic. A barrier is the distance from the Fermi level to the film's band edge, extrapolated to its outermost cations along the straight line of the electrostatic potential at its middle's atoms, whose slope is the field. In a polar (001) fluorite that line is fitted with a tail from each face, which falls to 31% a plane, so its field is the one that the middle would have without the faces' distortions. These ideal interfaces miss our marks against measured ones, which are rough, oxidised and full of defects. Our 52 barriers with HSE06's edges are a mean of 0.6 eV (28%) off, counting three that we couldn't calculate as wholly wrong, and their changes between electrodes 0.47 eV (94%), with 71% of signs right. In GaN the Fermi level always came out too near the valence band, by up to 1.2 eV. In our own tests, HSE06 in the whole stack differed from its edges alone by a mean of 0.15 eV, and by up to 0.7 (25%). An electrode twice as thick moved two stacks' barriers by up to 0.07 eV (3%), and Quantum ESPRESSO matched VASP's PBEsol barriers to a mean of 0.01 eV (under 1%). Faces of nearly the same energy can have very different barriers, and the search can miss a lower one. Between HfO₂, Hf₀.₅Zr₀.₅O₂ and ZrO₂ on one electrode, beyond the usual shift between those films, 30% of the barriers differed by over 0.25 eV (14% of their mean), and the worst by 2.5 eV, which can reverse the change on switching. So such a difference may come from the face that was found, and not from the film or electrode."]}, {"quantity": "the top electrode's electron barrier with the polarisation pointing away from it, less that with it pointing towards it, in eV", "methods_and_checks": ["Each is a shorted, periodic stack at 0 K, relaxed in r²SCAN+rVV10 in VASP from one domain, with interfaces that the learned potential PET-MAD proposed. The other methods are single points on that structure. The electrodes are strained onto the film, by amounts and in cells that can differ between members. An alloy is one ordered arrangement. A stack with an electrode of pure Fe, Co or Ni has collinear spin, and any other has no spin, even if it's magnetic. A barrier is the distance from the Fermi level to the film's band edge, extrapolated to its outermost cations along the straight line of the electrostatic potential at its middle's atoms, whose slope is the field. In a polar (001) fluorite that line is fitted with a tail from each face, which falls to 31% a plane, so its field is the one that the middle would have without the faces' distortions. A cubic electrode on a perovskite starts from one registry in both polarities, and otherwise each polarity has its own lowest interfaces. A change in their bonding can outweigh the imperfect screening, and reverse the sign. The barriers' changes on switching also miss our mark. Eight are a mean of 0.7 eV (130%) from measured ones, which is worse than guessing no change. SrRuO₃'s screening length on BaTiO₃ is 2.1 and 3.4 times two measured ones. An electrode twice as thick moved two stacks' changes by 0.05 eV (14 and 10%). Faces of nearly the same energy can have very different barriers, and the search can miss a lower one. Between HfO₂, Hf₀.₅Zr₀.₅O₂ and ZrO₂ on one electrode, beyond the usual shift between those films, 30% of the barriers differed by over 0.25 eV (14% of their mean), and the worst by 2.5 eV, which can reverse the change on switching. So such a difference may come from the face that was found, and not from the film or electrode."], "members": [{"member": "Hf in place of all the outermost cations", "note": "It has doubts on the k-mesh, spin and carriers that may spill into the film in r²SCAN+rVV10. "}, {"member": "Sn in place of all the outermost cations", "note": "It has doubts on the k-mesh, spin and carriers that may spill into the film in r²SCAN+rVV10. "}, {"member": "Zr in place of all the outermost cations", "note": "It has doubts on the k-mesh, spin and carriers that may spill into the film in r²SCAN+rVV10. "}, {"member": "no change", "note": "It has doubts on the k-mesh, spin and carriers that may spill into the film in r²SCAN+rVV10.", "r²SCAN+rVV10": 1.48, "PBEsol": 1.28, "LDA": 1.26, "RPBE": 1.31, "TASK": 1.62}]}, {"quantity": "the top electrode's effective screening length, in Å", "methods_and_checks": ["Each is a shorted, periodic stack at 0 K, relaxed in r²SCAN+rVV10 in VASP from one domain, with interfaces that the learned potential PET-MAD proposed. The other methods are single points on that structure. The electrodes are strained onto the film, by amounts and in cells that can differ between members. An alloy is one ordered arrangement. A stack with an electrode of pure Fe, Co or Ni has collinear spin, and any other has no spin, even if it's magnetic. A barrier is the distance from the Fermi level to the film's band edge, extrapolated to its outermost cations along the straight line of the electrostatic potential at its middle's atoms, whose slope is the field. In a polar (001) fluorite that line is fitted with a tail from each face, which falls to 31% a plane, so its field is the one that the middle would have without the faces' distortions. The effective screening length is ε₀ times the barrier's change on switching, over the displacement field's. A cubic electrode on a perovskite starts from one registry in both polarities, and otherwise each polarity has its own lowest interfaces. A change in their bonding can outweigh the imperfect screening, and reverse the sign. The barriers' changes on switching also miss our mark. Eight are a mean of 0.7 eV (130%) from measured ones, which is worse than guessing no change. SrRuO₃'s screening length on BaTiO₃ is 2.1 and 3.4 times two measured ones. An electrode twice as thick moved two stacks' changes by 0.05 eV (14 and 10%). Faces of nearly the same energy can have very different barriers, and the search can miss a lower one. Between HfO₂, Hf₀.₅Zr₀.₅O₂ and ZrO₂ on one electrode, beyond the usual shift between those films, 30% of the barriers differed by over 0.25 eV (14% of their mean), and the worst by 2.5 eV, which can reverse the change on switching. So such a difference may come from the face that was found, and not from the film or electrode."], "members": [{"member": "Hf in place of all the outermost cations", "note": "It has doubts on the k-mesh, spin and carriers that may spill into the film in r²SCAN+rVV10. "}, {"member": "Sn in place of all the outermost cations", "note": "It has doubts on the k-mesh, spin and carriers that may spill into the film in r²SCAN+rVV10. "}, {"member": "Zr in place of all the outermost cations", "note": "It has doubts on the k-mesh, spin and carriers that may spill into the film in r²SCAN+rVV10. "}, {"member": "no change", "note": "It has doubts on the k-mesh, spin and carriers that may spill into the film in r²SCAN+rVV10.", "r²SCAN+rVV10": 0.151}]}, {"quantity": "the built-in voltage, as the top's electron barrier less the bottom's at no displacement field, in V", "methods_and_checks": ["Each is a shorted, periodic stack at 0 K, relaxed in r²SCAN+rVV10 in VASP from one domain, with interfaces that the learned potential PET-MAD proposed. The other methods are single points on that structure. The electrodes are strained onto the film, by amounts and in cells that can differ between members. An alloy is one ordered arrangement. A stack with an electrode of pure Fe, Co or Ni has collinear spin, and any other has no spin, even if it's magnetic. A barrier is the distance from the Fermi level to the film's band edge, extrapolated to its outermost cations along the straight line of the electrostatic potential at its middle's atoms, whose slope is the field. In a polar (001) fluorite that line is fitted with a tail from each face, which falls to 31% a plane, so its field is the one that the middle would have without the faces' distortions. The four built-in voltages that we checked against measurements were a mean of 1.3 V (about 190%) off, and two had the wrong sign. Faces of nearly the same energy can have very different barriers, and the search can miss a lower one. Between HfO₂, Hf₀.₅Zr₀.₅O₂ and ZrO₂ on one electrode, beyond the usual shift between those films, 30% of the barriers differed by over 0.25 eV (14% of their mean), and the worst by 2.5 eV, which can reverse the change on switching. So such a difference may come from the face that was found, and not from the film or electrode."], "members": [{"member": "Hf in place of all the outermost cations", "note": "It has doubts on the k-mesh, spin and carriers that may spill into the film in r²SCAN+rVV10. "}, {"member": "Sn in place of all the outermost cations", "note": "It has doubts on the k-mesh, spin and carriers that may spill into the film in r²SCAN+rVV10. "}, {"member": "Zr in place of all the outermost cations", "note": "It has doubts on the k-mesh, spin and carriers that may spill into the film in r²SCAN+rVV10. "}]}, {"quantity": "the energy polarised upwards less downwards, in J/m²", "methods_and_checks": ["Each is a shorted, periodic stack at 0 K, relaxed in r²SCAN+rVV10 in VASP from one domain, with interfaces that the learned potential PET-MAD proposed. The other methods are single points on that structure. The electrodes are strained onto the film, by amounts and in cells that can differ between members. An alloy is one ordered arrangement. A stack with an electrode of pure Fe, Co or Ni has collinear spin, and any other has no spin, even if it's magnetic. These energies have no measured values to be checked against. Faces of nearly the same energy can have very different barriers, and the search can miss a lower one. Between HfO₂, Hf₀.₅Zr₀.₅O₂ and ZrO₂ on one electrode, beyond the usual shift between those films, 30% of the barriers differed by over 0.25 eV (14% of their mean), and the worst by 2.5 eV, which can reverse the change on switching. So such a difference may come from the face that was found, and not from the film or electrode."], "members": [{"member": "Hf in place of all the outermost cations", "note": "It has doubts on the k-mesh, spin and carriers that may spill into the film in r²SCAN+rVV10. ", "r²SCAN+rVV10": 0.36, "PBEsol": 0.38, "LDA": 0.44, "RPBE": 0.27}, {"member": "Sn in place of all the outermost cations", "note": "It has doubts on the k-mesh, spin and carriers that may spill into the film in r²SCAN+rVV10. ", "r²SCAN+rVV10": 0.32, "PBEsol": 0.37}, {"member": "Zr in place of all the outermost cations", "note": "It has doubts on the k-mesh, spin and carriers that may spill into the film in r²SCAN+rVV10. ", "r²SCAN+rVV10": 0.41, "PBEsol": 0.41, "LDA": 0.47, "RPBE": 0.3}]}]}